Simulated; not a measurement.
{"formula": "SrBi2As2", "space_group": "R-3m", "property": "optical response and colour of a metal", "method": {"name": "r²SCAN+rVV10", "program": "dft", "known_error": "In our tests on 21 metals, its reflectance near 633 nm missed the measured one by 4 percentage points in the median, but by 19 to 28 in copper, TiN and AuAl₂, and in an earlier test by 38 in VN."}, "notes": ["The spectrum is that of independent particles, without local fields or spin–orbit coupling. The free electrons' damping isn't calculated, but taken as 0.1 eV. The transitions between bands are smeared by 0.1 eV, and their lifetimes, which would smooth peaks and dips, are left out.", "A reflectance is a flat surface's at normal incidence, and the colour is that of its mirror reflection in daylight. They and ε are means over polarisations. The film is free-standing and has that mean ε, and the sunlight is AM1.5G. The sphere is far smaller than the wavelength, and a value for a range is a mean over photon energy. The dip is the lowest clear local minimum from 390 to 750 nm, and its place is only rough.", "Local fields would change ε most for light polarised perpendicular to its layers.", "The lowest plasmon is taken as the first energy at which ε₁ rises through zero with an ε₂ under 2, or under 5 if that zero is sharp. The strongest peak of energy loss can lie far higher. Over 8 eV ε₁ often grazes zero, so the plasmon can be many eV wide, and another zero could have counted. Its energy hasn't been tested against measurement."], "values": {"unscreened_plasma_energy_of_free_electrons_eV": 3.97, "least_unscreened_plasma_energy_over_polarisations_eV": 1.43, "polarisation_of_plasmon_and_onset": "across c", "lowest_plasmon_eV": 13.75, "interband_onset_eV": null, "reflectance_percent": {"450 nm": 47, "550 nm": 47, "633 nm": 40, "650 nm": 38}, "permittivity_at_633_nm": {"ε1": 10, "ε2": 11}, "dip_in_reflectance": {"wavelength_nm": 680, "reflectance_percent": 36}, "interband_ε2": {"0.5 eV": 59, "0.75 eV": 32, "1 eV": 23, "1.25 eV": 14, "1.5 eV": 11, "2 eV": 12, "3 eV": 16, "5 eV": 7.1}, "colour_CIELAB": {"L*": 74, "a*": -5, "b*": -1, "C*": 5}, "sunlight_absorbed_by_an_opaque_piece_percent": 49, "daylight_through_a_10_nm_film_percent": 26, "width_of_hyperbolic_range_eV": 0.0, "absorption_of_a_small_sphere_in_water_um2_per_um3": {"400 to 700 nm": 11, "700 to 1350 nm": 7.3}, "mean_interband_ε2_from_800_to_2500_nm": 24}, "structure": {"cell": {"a": 4.591, "c": 24.702}, "sites": [["Sr", "3a", 0, 0, 0], ["Bi", "6c", 0, 0, 0.2133], ["As", "6c", 0, 0, 0.4082]], "relaxed_in": "r²SCAN+rVV10", "starting_structure": "a calculated one from the Alexandria database"}, "ground_state": {"method": "r²SCAN+rVV10", "program": "dft", "energy_above_hull_meV_per_atom": 138, "magnetic_order": "none"}, "notes_on_the_results": {"notes": ["The free electrons' plasma energy is 3.97 eV (4.8 across c and 1.4 along c). The plasmon is given for light polarised across c, where the crystal conducts best. That polarisation's ε₁ first rises through zero at 1.70 eV, but with an ε₂ of 11 that is too damped to count as a plasmon. The lowest zero that is sharp, or has little loss, is the plasmon at 13.75 eV.", "Up to 8 eV, the mean ε₂ of the transitions between bands has local peaks of 62 at 0.5 eV and 19 at 2.4 eV. For light polarised across c, the ε₂ of the transitions between bands is already over 1 at 0.3 eV, the lowest energy that is looked at, so no onset is given. A clear window, in which it stays under 1 just above the plasmon, is looked for only where the plasmon lies under 5 eV.", "At 633 nm, depending on the polarisation, it reflects 40% across c and 38% along c, a contrast of 2 points.", "Between 0.5 and 5 eV, a small sphere of it in water absorbs with its most prominent peak at 1.67 eV, where its cross-section for each volume is 12 μm² per μm³ and ε is −0.73 + 11i for the polarisation that absorbs most. By 5 eV that cross-section has risen further, to 65. The sphere's plasmon needs ε₁ near −3.5 and a small ε₂.", "From 0.3 eV, the lowest energy that is looked at, to 1.69 eV, ε₁ is negative for one polarisation and positive for another, and that is the widest of several such stretches. But to count as hyperbolic it has to be larger in size than ε₂ in both, and no such range is 0.05 eV wide. Within that stretch it comes nearest at 1.13 eV, where ε is −20 + 23i across c and 11 + 13i along c."]}, "run_times": {"this_property": ["r²SCAN+rVV10 single point with independent-particle optics (5 atoms, 400 k-points, 84 bands, k·p interpolation between the k-points): 40 s on 4 vCPUs (AMD EPYC)."]}}